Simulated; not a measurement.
{"fragment": "Ru(cyclo[CCHCHCHCH])Cp", "formula": "RuC10H9", "abbreviations": {"Cp": "cyclopentadienyl, C5H5"}, "face": "RuAl(100)", "about": "Part of a network of reactions for the thermal atomic layer deposition of RuAl on itself. The slab was cut from the crystal at rev-vdW-DF2's lattice (a = 2.993 Å), and is 8.8 Å thick, with its lowest 57% of atoms held and Al outermost. In rev-vdW-DF2 it had the lowest surface energy of 8 endings of 5 low-index faces that aren't polar, each in its smallest cell, at chemical potentials midway between those of the film's equilibria with its two neighbouring solids. In rev-vdW-DF2's tests of this slab with Cl, CO and an adatom, a finer k-mesh than the energies' moved an energy of adsorption by up to 0.02 eV (0.9%), a wider cell (where the site was the same) by 0.02 eV (0.9%), and more held layers by 0.02 eV (1.2%), where the percentages are of those energies' mean size.", "method": "Plane-wave PAW DFT. rev-vdW-DF2 made the structures and vibrations, from starts that learned potentials proposed, and r²SCAN+rVV10, optB88-vdW and RPBE are single points on those structures. optB88-vdW is close kin to rev-vdW-DF2, so their agreement shows little, and RPBE has no dispersion, so it binds large fragments too weakly. A star marks what is adsorbed. Each fragment is alone in its cell on a clean face, where a film that grows is crowded and rough. Energies are electronic, with no zero-point energy unless they say so. The slab is Al72Ru54, with its lowest 72 atoms held, in a cell of 1.61 nm² by 27.5 Å, with a dipole correction. Its k-mesh is 2×2 shifted for structures and 3×3 for energies, which are extrapolated from a Gaussian smearing of 0.2 eV. Each energy had a search for lower electronic states. rev-vdW-DF2's also tested for a magnet, and the other methods have spin only where it found one. Free molecules and solids were relaxed in rev-vdW-DF2 too, in cells and meshes of their own, and each method has one cutoff for them and the slab. Atoms count as bonded within 1.22 times the sum of their covalent radii plus 0.1 Å, and hollows of different stacking aren't told apart. Wavenumbers are with the slab held still, so by the reduced mass the stretch of a bond to one of its atoms is too low, by up to about half where that atom is much the lighter.", "search": "The learned potential PET-MAD relaxed 112 starts, which were made by docking it at random sites. It then tried 96 changes to the lowest. Another learned potential relaxed 144 more starts. DFT relaxed 3 of the proposed structures.", "known_errors": ["Against 9 binding energies of H, O and small molecules on Ru, Rh and Ir, derived from measurements, the mean absolute error was 0.33 eV (29% of the mean size) in rev-vdW-DF2, 0.49 (43%) in r²SCAN+rVV10, 0.33 (29%) in optB88-vdW and 0.29 (25%) in RPBE. In rev-vdW-DF2, all of them were too strong. RPBE's error is mostly that of NH₃ and two alkanes, which it binds too weakly or not at all. In rev-vdW-DF2, 7 differences between them of over 0.2 eV (0.61 on average) were 25% off, and 100% had the right sign. So rev-vdW-DF2 missed our pass mark (0.2 eV and 25%, with differences under 50% off and 85% right in sign). Trends between faces are barely tested. No measured case had a halogen, a precursor or a large ligand, or was on Mo or a compound.", "In all 26 whole reactions that were checked against tabulated enthalpies (of metal halides, carbonyls and RuO₄), all four methods put the way from the gaseous precursor to the film too far uphill, by a mean 1.6 to 1.9 eV a molecule (47% to 57% of the mean size). Their spread doesn't show this error, and how it's shared among the steps is unknown.", "A random 75 early fragments were searched again, about three times as hard and from another seed. In rev-vdW-DF2 that found a state over 0.1 eV lower (3% of a mean formation energy) in 6 of them, by at most 0.8 eV. The larger ones among them had had about 50 to 65 starts on PET-MAD, where later ones have 112."], "first_starts_that_became_something_else_on_PET-MAD": {"Ru([CH]1[CH][CH][C]([CH]2[CH][CH][CH][CH]2)[CH]1)*": 4, "RuH(cyclo[CCHCHCHCH])2*": 1, "Ru(cyclo[CCCHCHCH])(Cp)* + H*": 1, "Ru(cyclo[CCHCHCHCH])2* + H*": 1}, "formation_energy_eV": {"reaction": "Ru(solid) + 10 CH4(g) → Ru(cyclo[CCHCHCHCH])(Cp)* + 15.5 H2(g)", "rev-vdW-DF2": 10.08, "r²SCAN+rVV10": 11.68, "optB88-vdW": 9.97, "RPBE": 12.5, "range": "2.53 eV, 23% of their mean size (1.71 eV without RPBE)", "signs": "agree"}, "in_rev-vdW-DF2": {"bonded": "Ru to 4 Al and 1 Ru; C to 1 Al", "bonds_to_the_slab_Å": {"Ru1–Al(s)": [2.6, 2.6, 2.61, 2.74], "Ru1–Ru(s)": [3.11], "C12–Al(s)": [2.04]}, "own_bonds_Å": {"Ru1–C2": 2.25, "Ru1–C4": 2.22, "C2–C4": 1.42, "Ru1–C6": 2.21, "C4–C6": 1.45, "Ru1–C8": 2.25, "C6–C8": 1.42, "Ru1–C10": 2.25, "C2–C10": 1.45, "C8–C10": 1.45, "Ru1–C12": 2.22, "C12–C13": 1.45, "C13–C15": 1.43, "C15–C17": 1.41, "C12–C19": 1.44, "C17–C19": 1.42}, "bader_charge_e": -2.31, "bader_charges_e": {"Ru1": -0.71, "C2": -0.09, "C4": -0.09, "C6": -0.09, "C8": -0.09, "C10": -0.24, "C12": -0.59, "C13": -0.25, "C15": -0.11, "C17": -0.11, "C19": -0.23}, "work_function_eV": {"clean": 3.39, "with_it": 3.54}, "d_band_centre_of_the_bonded_atoms_when_clean_eV": -1.23, "largest_move_of_a_slab_atom_Å": 0.18, "poses_and_their_eV_above_it_on_the_structures_mesh": [["Ru to 4 Al and 1 Ru; C to 1 Al", 0.0], ["Ru to 4 Al and 1 Ru; C to 1 Al (×2)", 0.0], ["Ru to 4 Al and 1 Ru; C to 1 Al (×3)", 0.22]], "structure_Å": "Ru1 0.00 0.00 1.76; C2 -1.18 1.32 3.15; H3 -2.20 1.65 3.01; C4 -0.74 0.16 3.84; H5 -1.38 -0.60 4.29; C6 0.70 0.15 3.86; H7 1.33 -0.61 4.32; C8 1.16 1.31 3.18; H9 2.19 1.63 3.06; C10 0.00 2.04 2.71; H11 0.01 3.07 2.36; C12 0.02 -2.20 2.05; C13 1.16 -3.04 2.33; H14 2.19 -2.67 2.37; C15 0.73 -4.31 2.79; H16 1.38 -5.12 3.13; C17 -0.68 -4.31 2.80; H18 -1.32 -5.13 3.15; C19 -1.11 -3.04 2.35; H20 -2.15 -2.68 2.39; Ru(s) 0.00 0.14 -1.35; Al(s) -2.03 0.11 0.14; Al(s) 0.00 2.16 0.08; Al(s) 2.03 0.11 0.14; Al(s) -0.01 -1.94 0.02"}, "run_times": ["a search for a fragment's poses with the learned potential PET-MAD (146 atoms): 1,585 s on 16 vCPUs (AMD EPYC).", "relaxations with a learned potential, and not DFT (146 atoms): 35 s on one shared H100.", "rev-vdW-DF2 relaxation of a slab, 4 runs (126 to 146 atoms): 84 to 976 s each on 16 vCPUs (AMD EPYC).", "rev-vdW-DF2 single point on a slab, with a search for lower electronic states, 3 runs (126 to 146 atoms): 52 to 442 s each on 16 vCPUs (AMD EPYC).", "r²SCAN+rVV10 single point on a slab, with a search for lower electronic states, 2 runs (126 to 146 atoms): 325 to 346 s each on 16 vCPUs (AMD EPYC).", "optB88-vdW single point on a slab, with a search for lower electronic states, 2 runs (126 to 146 atoms): 91 to 127 s each on 16 vCPUs (AMD EPYC).", "RPBE single point on a slab, with a search for lower electronic states, 2 runs (126 to 146 atoms): 63 to 92 s each on 16 vCPUs (AMD EPYC).", "rev-vdW-DF2 force constants of an adsorbate by finite differences in the DFT code, 4 runs (146 atoms): 913 to 1,274 s each on 16 vCPUs (AMD EPYC)."]}